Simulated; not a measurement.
{"formula": "Cs4Y3ScSe8", "space_group": "R-3m", "property": "band gap", "method": {"name": "HSE06, without phonons or spin–orbit coupling, but for the values that name the coupling", "program": "dft", "known_error": "In our tests on 150 semiconductors to which it gave 1 to 4 eV, HSE06 missed the measured gap by 0.3 eV on average, and was up to about 1 eV too narrow in ionic ones."}, "notes": ["Whether the gap is direct is left open, since the calculated cell is nearly 4 copies of a smaller one, whose bands it folds together.", "The change that spin–orbit coupling makes to the gap is from HSE06 made self-consistent with it.", "In our tests on 16 gaps under 4 eV, HSE06 with the coupling was 0.2 eV narrower than measured on average, and it can be 1 eV narrower in an ionic crystal."], "structure": {"cell": {"a": 8.33, "c": 24.895}, "sites": [["Cs", "3a", 0, 0, 0], ["Cs", "9e", 0.5, 0, 0], ["Y", "9d", 0.5, 0, 0.5], ["Sc", "3b", 0, 0, 0.5], ["Se", "6c", 0, 0, 0.2295], ["Se", "18h", 0.1613, 0.8387, 0.5612]], "relaxed_in": "r²SCAN+rVV10", "starting_structure": "a calculated one from the Alexandria database"}, "values": {"band_gap_eV": 2.48, "gap_type": null, "least_direct_gap_eV": null, "band_gap_with_spin_orbit_eV": 2.32}, "ground_state": {"method": "r²SCAN+rVV10", "program": "dft", "energy_above_hull_meV_per_atom": 8, "band_gap_eV": 1.95, "magnetic_order": "none"}, "run_times": {"this_property": ["HSE06 single point with band energies, 2 runs (16 atoms): 20 s (16 k-points, bands at 1 k-point) and 77 s (25 k-points, bands at 2 k-points) on 16 vCPUs.", "r²SCAN+SOC single point with band energies (16 atoms, 16 k-points, with a search for the band edges over many further k-points): 25 s on 16 vCPUs (Intel Xeon).", "HSE06+SOC single point (16 atoms, 16 k-points): 1.7 min on 32 vCPUs (Intel Xeon).", "r²SCAN single point, 2 runs (16 atoms): 11 s (25 k-points) and 22 s (108 k-points) on 4 vCPUs (Intel Xeon).", "r²SCAN single point with band energies (16 atoms, 25 k-points, bands at 28 k-points): 22 s on 16 vCPUs (Intel Xeon).", "r²SCAN single point with band energies (16 atoms, 25 k-points, bands at 3 k-points): 18 s on 4 vCPUs (Intel Xeon).", "Together these used 97 vCPU-minutes."]}}